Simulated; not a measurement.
{"material": "amorphous Ta₆₁Al₃₉ oxide", "family": "amorphous high-κ oxides", "design": {"base": "Ta", "second": "Al", "second_percent": 39, "third": null, "third_percent": 0, "fourth": null, "fourth_percent": 0, "nitrogen": 0}, "nominal_atomic_percent": {"Al": 12.54, "O": 67.85, "Ta": 19.61}, "method": "The learned potential PET-MAD-S 1.6 cooled 6 melts of about 100 atoms (starting temperature 4000 to 4400 K) at 88 to 97 K/ps, with its pressure corrected to DFT's, to 45% of their starting temperature, and then to 300 K in a few ps. r²SCAN+rVV10 then relaxed each glass's atoms and volume at 0 K. Springs kept the hot anions from pairing. So fast a quench leaves more disorder than a real glass has, and the composition may really crystallise or unmix. VASP then calculated the cells in r²SCAN+rVV10 at one k-point, without spin. A cell counts as relaxed if no force is over 0.15 eV/Å. A learned potential proposes how the ions follow a strain or a field, and directions in which it slides are pinned. That can leave one cell's modulus a fifth too high. The moduli are Voigt's averages, an upper bound. Neighbours are counted within 1.32 times the cation's usual distance to its three nearest anions, and their means are over the cations. The mean bond length averages each kind of bond's median. The formation energy is from the elements' crystals and molecules, whose runs had their own cutoff and k-meshes, with no correction. The electrons' responses are plain r²SCAN's. The spectrum is of independent electrons on a finer mesh, with the empty bands raised by HSE06's shift. Tauc's line is fitted where α is 30,000 to 200,000 per cm, and no gap is given where it ends well below the cells' lowest transitions. The index is at 633 nm, from ε∞ in a finite field, with that spectrum's dispersion.", "check_against_measurements": {"summary": "Against measurements on dense films and bulk glasses of oxides and oxynitrides, this method's mean error, and its root-mean-square error in a change, were: density 1% low and 5% (45 cases); Young's modulus 18% low and 21% (29 cases); index 1% high and 3% (34 cases); dielectric constant κ 3% low and 37% (76 cases); Tauc gap 13% low and 23% (31 cases, and 1 with no value). Over amorphous materials of all sorts, they were 1% high and 2% for 50 bond lengths, and 1% high and 13% for 53 coordination numbers. No formation energy or thermal conductivity was compared.", "properties": {"density": {"bar": "met", "least_change_taken_as_resolved": "12%"}, "Young's modulus": {"bar": "missed, with an error in a change of 21% (23% among films), against a bar of 11% and 64% for predicting no change", "least_change_taken_as_resolved": "26%"}, "refractive index": {"bar": "missed, with an error in a change of 4.1% among films, against a bar of 3.5% and 19% for predicting no change", "least_change_taken_as_resolved": "7%"}, "dielectric constant κ": {"bar": "missed, with an error in a change of 37% (45% among films), against a bar of 15% and 90% for predicting no change", "least_change_taken_as_resolved": "57%"}, "Tauc gap": {"bar": "missed, with an error in a change of 23%, against a bar of 9% and 39% for predicting no change", "least_change_taken_as_resolved": "26%"}, "mean bond length": {"bar": "missed, with an error in a change of 2.7% among films, against a bar of 2% and 22% for predicting no change", "least_change_taken_as_resolved": "4%"}, "mean coordination number": {"bar": "missed, with an error in a change of 13% (15% among films), against a bar of 10% and 69% for predicting no change", "least_change_taken_as_resolved": "17%"}}}, "density_g_per_cm3": {"mean": 6.267, "standard_error": 0.083, "cells": 6}, "youngs_modulus_gpa": {"mean": 96.993, "standard_error": 4.333, "cells": 6}, "refractive_index": {"mean": 1.96, "standard_error": 0.01, "cells": 4}, "static_dielectric_constant": {"mean": 13.495, "standard_error": 0.444, "cells": 4}, "tauc_gap_ev": {"mean": 4.892, "standard_error": 0.039, "cells": 4}, "mean_coordination": {"mean": 5.177, "standard_error": 0.059, "cells": 6}, "mean_bond_length_angstrom": {"mean": 1.907, "standard_error": 0.004, "cells": 6}, "formation_energy_ev_per_atom": {"mean": -3.081, "standard_error": 0.006, "cells": 6}, "reuss_lower_bound_on_youngs_modulus_gpa": 81.538, "neighbours": {"Al": {"O": {"number": 4.413, "median_distance_angstrom": 1.792}}, "O": {"Al": {"number": 0.817, "median_distance_angstrom": 1.792}, "Ta": {"number": 1.637, "median_distance_angstrom": 1.965}}, "Ta": {"O": {"number": 5.667, "median_distance_angstrom": 1.965}}}, "spectrum": {"note": "Near and below the gap it includes the defect states that so fast a quench leaves.", "photon_energy_ev": [3.9, 4.4, 4.9, 5.4, 5.9, 6.4, 6.9, 7.4, 7.9], "epsilon_2": [0.0, 0.001, 0.052, 0.519, 1.887, 3.147, 4.136, 4.402, 4.183]}, "notes_on_the_results": {"remarks": ["HSE06's highest filled and lowest empty levels at Γ, which may be a defect's, lie 4.78, 4.49, 4.68, 4.74 eV apart in the cells. It puts the six levels on each side of the gap 1.10 eV further apart, on average, than r²SCAN does.", "Tauc's line is fitted to the cells' mean r²SCAN spectrum of independent electrons, raised by that much, where α is 30,000 to 200,000 cm⁻¹. α first reaches 10,000 cm⁻¹ at 5.00 eV and 100,000 cm⁻¹ at 5.55 eV.", "The cells' own indices are 1.986, 1.957, 1.957, 1.938, and those cells' mean density is 6.383 g/cm³."]}, "run_times": ["melt and quench on the learned potential PET-MAD-S 1.6, 2 runs (100 atoms): 3,016 to 3,262 s each on 4 vCPUs (Intel Xeon).", "r²SCAN+rVV10 relaxation in VASP, 6 runs (99 to 100 atoms): 452 to 1,329 s each on 16 vCPUs (AMD EPYC, Intel Xeon).", "r²SCAN response to a field in VASP, 4 runs (99 to 100 atoms): 1,564 to 2,520 s each on 16 vCPUs (AMD EPYC).", "r²SCAN+rVV10 force constants in VASP, 4 runs (99 to 100 atoms): 683 to 881 s each on 16 vCPUs (AMD EPYC).", "r²SCAN+rVV10 elastic constants in VASP, 6 runs (99 to 100 atoms): 867 to 1,832 s each on 16 vCPUs (AMD EPYC, Intel Xeon).", "HSE06 levels in VASP, 4 runs (99 to 100 atoms): 171 to 241 s each on 16 vCPUs (AMD EPYC).", "r²SCAN optical spectrum in VASP, 4 runs (99 to 100 atoms): 556 to 1,063 s each on 16 vCPUs (AMD EPYC, Intel Xeon).", "melt and quench on the learned potential PET-MAD-S 1.6 (with VASP's single points, to correct its pressure), 4 runs (99 to 100 atoms): 3,087 to 6,760 s each on 4 vCPUs (AMD EPYC, Intel Xeon).", "r²SCAN response to a field in VASP (again, by damped steps, as the Born charges had missed their sum rule), 2 runs (99 to 100 atoms): 4,012 to 4,530 s each on 16 vCPUs (AMD EPYC)."]}